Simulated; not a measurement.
{"material": "rutile TiO₂ with 1 Be for Ti and 2 interstitial H in 8 formula units, in the lowest arrangement found, stress-free", "wanted": "its energy against competing phases", "series": ["rutile TiO₂ with 1 Be for Ti in 8 formula units, made neutral, in the lowest arrangement found, stress-free: what makes it neutral changes", "rutile TiO₂ with 1 M for Ti and 2 interstitial H in 8 formula units, in the lowest arrangement found, stress-free: M changes", "rutile TiO₂ with n times 1 Be for Ti and 2 interstitial H, in the lowest arrangement found, stress-free: the share changes"], "method": "Plane-wave PAW DFT in VASP 6.6.1 (a patched build, r10), at 0 K and without spin, in a neutral periodic cell, Ti₇BeH₂O₁₆. It has a cutoff of 600 eV, mostly the GW potentials, a correction for Pulay stress, and 16 k-points, moved a quarter of a step off Γ. The learned potential PET-MAD relaxed all 79 distinct arrangements of the added and missing atoms. It then searched for distortions from 222 shaken starts, and PBEsol relaxed its lowest 7 minima and went on from the lowest. The arrangements had two searches, of which the second and longer favoured symmetric ones, and replaced the first only if PBEsol put it 3 meV per formula unit lower. Each functional relaxed the atoms and the lattice itself, and went on downhill wherever a vibration at Γ was unstable, alone or with a strain, whose stiffness was taken from the learned potential. So only distortions with this cell's period were tried. Each other phase has its own search and relaxations, in a cell and on a k-mesh of its own. HSE06's energies are for the r²SCAN+rVV10 structures, as PBEsol's on a fine k-mesh plus the hybrid's change from it on a coarse one.", "definitions": "A formula unit is that of the undoped host, TiO₂, with its share of any added or missing atoms. Energies have no zero-point or thermal part, and no surfaces. A cell's framework is the bonds of the cations on Ti's sites, up to 1.3 times each one's mean length. The cell counts as its phase while it keeps most of the ideal framework's bonds, gains few others, and keeps roughly its shape, so it may be tilted, distorted, or rebuilt around a dopant. Coordinations are Hoppe's effective ones.", "known_errors": ["Against measurements, where the first method is judged by marks that were set beforehand.", "The enthalpy from undoped rutile to anatase, brookite and α-PbO₂-type TiO₂, in r²SCAN+rVV10, PBEsol, the LDA and HSE06: 3 changes are off by 169%, 287%, 240% and 305% of their mean size (mark 50%); the sign is right in 0, 0, 0 and 0 of 3 (mark 100%). That misses.", "Every method here puts undoped anatase, brookite and α-PbO₂-type TiO₂ below rutile, though all three are measured to lie above it.", "In four cases, finer k-meshes moved these energies by up to 1.5 meV per formula unit (6% of that difference), and HSE06's by up to 4 meV (1% of that one).", "A doped cell is one arrangement, and not an average over them. So the arrangement, and the cell's shape, can decide the sign of a change, and of a trend with the share.", "The learned potential slightly favours polar forms. Of the first 135 cells that were searched again from another seed, two ended lower, by 1 and 4 meV per formula unit. "], "doubts": ["Some of these results are doubtful; see the notes after them."], "the anatase phase's energy over the rutile one's, in meV per formula unit": {"r²SCAN+rVV10": 64.4, "PBEsol": 16.0, "LDA": 33.8, "HSE06": 5.0, "methods_agree_on_the_sign": "yes"}, "changes": {"from": "rutile TiO₂, stress-free", "the anatase phase's energy over the rutile one's, in meV per formula unit": {"r²SCAN+rVV10": 68.7, "PBEsol": 78.8, "LDA": 68.4, "HSE06": 96.3, "methods_agree_on_the_sign": "yes"}}, "each_phase_in_r²SCAN+rVV10": {"rutile": {"space_group": "P1", "a_b_c_A": [4.58, 4.703, 2.931], "volume_per_formula_unit_A3": 31.56, "mean_bond_A_and_coordination": {"Ti": [1.934, 5.4], "Be": [1.64, 3.8], "H": [0.977, 1.0]}, "framework's_bonds": {"ideal": 48, "lost": 3, "new": 1}, "largest_shift_from_an_ideal_site_A": 1.59, "HSE06_gap_eV": 3.91}, "anatase": {"space_group": "P1", "a_b_c_A": [3.659, 3.825, 9.622], "volume_per_formula_unit_A3": 33.65, "mean_bond_A_and_coordination": {"Ti": [1.936, 5.6], "Be": [1.658, 3.7], "H": [0.98, 1.0]}, "framework's_bonds": {"ideal": 48, "lost": 2, "new": 0}, "largest_shift_from_an_ideal_site_A": 0.7, "HSE06_gap_eV": 3.91}}, "notes_on_the_results": {"doubts": ["The rutile cell is partly rebuilt, since its framework has 1 bond that the ideal phase lacks."]}, "run_times": ["a search with the learned potential PET-MAD, 2 runs (26 atoms): 241 to 272 s each on 16 vCPUs (AMD EPYC).", "a search with the learned potential PET-MAD, 2 runs (26 atoms): 204 to 211 s each on 32 vCPUs (AMD EPYC, Intel Xeon).", "PBEsol relaxation in VASP, 15 runs (26 atoms): 152 to 734 s each on 16 vCPUs (AMD EPYC, Intel Xeon).", "PBEsol forces on displaced atoms in VASP, 22 runs (26 atoms): 575 to 1,181 s each on 16 vCPUs (AMD EPYC, Intel Xeon).", "r²SCAN+rVV10 relaxation in VASP, 2 runs (26 atoms): 885 to 1,112 s each on 16 vCPUs (AMD EPYC, Intel Xeon).", "PBEsol permittivity and Born charges by perturbation theory in VASP, 3 runs (26 atoms): 571 to 1,138 s each on 16 vCPUs (AMD EPYC).", "r²SCAN+rVV10 forces on displaced atoms in VASP, 13 runs (26 atoms): 506 to 919 s each on 16 vCPUs (AMD EPYC, Intel Xeon).", "r²SCAN+rVV10 relaxation under constant forces in VASP, 2 runs (26 atoms): 995 to 1,510 s each on 16 vCPUs (AMD EPYC, Intel Xeon).", "r²SCAN+rVV10 levels on a fine mesh in VASP (26 atoms): 543 s on 16 vCPUs (AMD EPYC).", "PBEsol relaxation under constant forces in VASP, 2 runs (26 atoms): 270 to 361 s each on 16 vCPUs (AMD EPYC).", "PBEsol levels on a fine mesh in VASP, 3 runs (26 atoms): 196 to 304 s each on 16 vCPUs (AMD EPYC).", "LDA relaxation in VASP, 2 runs (26 atoms): 145 to 378 s each on 16 vCPUs (AMD EPYC).", "LDA forces on displaced atoms in VASP, 8 runs (26 atoms): 102 to 639 s each on 16 vCPUs (AMD EPYC, Intel Xeon).", "LDA permittivity and Born charges by perturbation theory in VASP (26 atoms): 928 s on 16 vCPUs (AMD EPYC).", "LDA relaxation under constant forces in VASP, 2 runs (26 atoms): 214 to 335 s each on 16 vCPUs (AMD EPYC).", "LDA levels on a fine mesh in VASP (26 atoms): 224 s on 16 vCPUs (AMD EPYC).", "HSE06 single point in VASP, 2 runs (26 atoms): 474 to 970 s each on 32 vCPUs (AMD EPYC).", "dielectric-dependent hybrid single point in VASP (26 atoms): 463 s on 32 vCPUs (Intel Xeon)."]}